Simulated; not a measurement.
{"material": "amorphous SiO₂/largely crystalline HfO₂ with an oxide layer of 75% V and 25% Y", "family": "dipole layers between amorphous silica and largely crystalline hafnia", "design": {"dopant": "V", "codopant": "Y", "share": 25}, "added_cations_1e14_per_cm2": {"V": 5.44, "Y": 1.81}, "method": "Learned potentials made this structure. NEP89 quenched the two films, and PET-MAD relaxed them, and then, with every mass set to 25 u, melted the middle of the stack at 5000 K, held it at 3200 K for 4.5 ps, cooled it to 1400 K in 9 ps and then to 100 K, and relaxed it. r²SCAN at 500 eV (PAW, Γ point, dipole correction) then relaxed it for up to 12 steps, towards 0.12 eV/Å. Atoms tagged 0 stayed where the potentials put them, and those tagged 2 moved as one body. The undoped stacks' and crystalline oxides' values were calculated beforehand in the DFT code, with the same PAW files. A threshold shift is the vacuum step of a blank, which is the same stack with a layer of HfO₂, less this stack's.", "check_against_measurements": "This method missed its check: for six elements, differences between mean shifts were 0.32 V off, where 0.25 was allowed and predicting no change gives 0.44. That supports a large change's direction, and not its size. The other quantities are unchecked. No measured shift was compared for V. Measured with Y alone, in other stacks: −0.14 V for 0.1 nm of its oxide, and −0.22 V for 0.7 nm (Zheng et al., IEEE Transactions on Electron Devices, 2022).", "limits": "There is no silicon channel, gate metal or fixed charge, and the layer was put at the interface by hand. The potentials have no explicit long-range electrostatics. PET-MAD's energies favour large dipoles more than r²SCAN's do, so it probably exaggerates differences between layers. The slab's free faces can set its gap. The melt's height is fixed by an assumed volume for each oxide, which the added thickness mostly repeats.", "note": "This is one small glass. Its step scatters from glass to glass by 0.6 to 1.2 V, depending on the layer, so only the mean of many is a prediction. A state's shares are as the DFT code divides it among the atoms, and another division would give other shares.", "zero_of_the_shifts": "The blank only adds HfO₂ to HfO₂, which should shift nothing, yet its vacuum step lies 0.26 ± 0.05 V from that of the stack with no layer, for an unknown cause. So the zero of these shifts is unsure by about that much, and those from the blank were mostly more negative than the measured ones.", "threshold_shift_of_all_cells_V": {"mean": -0.318, "standard_error": 0.074, "cells": 126, "mean_from_the_stack_with_no_layer": -0.05}, "r2SCAN": {"vacuum_step_hafnia_less_silica_eV": -0.11, "slab_gap_eV": 1.585, "highest_filled_state_shares": {"O": 0.94, "Si": 0.0, "Hf": 0.06, "V": 0.0, "Y": 0.0}, "lowest_empty_state_shares": {"O": 0.27, "Si": 0.02, "Hf": 0.02, "V": 0.7, "Y": 0.0}, "threshold_shift_V": -1.461, "largest_force_left_eV_per_angstrom": 0.07, "dopants": {"V": {"effective_coordination_number": 3.92, "oxygen_bond_angstrom": 1.717, "share_of_its_oxygens_on_Si": 0.29, "share_of_its_oxygens_on_Hf": 0.54}, "Y": {"effective_coordination_number": 5.75, "oxygen_bond_angstrom": 2.295, "share_of_its_oxygens_on_Si": 0.4, "share_of_its_oxygens_on_Hf": 0.5}}, "Si_O_Si_bridges": 39, "oxygens_on_one_Si": 17, "O_O_bonds": 0}, "structure_from_the_learned_potentials": {"cell_angstrom": [10.5, 10.5, 30.0], "elements": "O Si Si O O Si Si O O Si O O O O O O Si Si O O O O O Si O O O O O Si O O Si Si Si O O O O O Si O Si O O Si O Si O O O O O O Si Si Si O Si O Si O O O O O Si Si Si O O O O O O O Hf O O Hf Hf O Hf O Hf O O Hf O O O Hf O O Hf O Hf O O Hf O O O O Hf O O O Hf Hf O O O Hf O Hf O Hf O O O Hf O Hf O Hf O O O Hf O O Hf O O Hf O Hf O O O Hf O O O O O V O Y V O O Y O O O V V V O O O O O O O O V O", "tags": "01110110100100100000110011110000010110001101001101000110001101001101100012212112121121211212222111121122221221122221211121122112121112212211212211111111111111111111111111", "positions_angstrom": [[3.617, 1.126, 7.515], [10.057, 1.269, 11.7], [7.062, 1.509, 10.978], [8.647, 2.086, 10.832], [2.63, 7.328, 5.688], [4.132, 7.972, 12.712], [3.051, 3.11, 11.306], [6.095, 4.151, 5.925], [6.653, 1.622, 12.501], [1.507, 3.139, 6.311], [9.418, 0.23, 6.142], [9.728, 10.255, 11.276], [2.141, 4.634, 6.072], [0.182, 6.115, 6.134], [6.211, 2.594, 10.154], [10.441, 2.784, 5.979], [6.279, 2.517, 6.116], [1.749, 6.162, 6.464], [7.219, 9.412, 6.994], [8.988, 1.961, 8.065], [0.539, 6.208, 16.408], [4.682, 3.216, 14.701], [2.459, 2.173, 5.414], [8.832, 9.543, 7.095], [4.574, 6.431, 12.986], [1.253, 8.019, 9.785], [5.888, 6.15, 10.799], [5.524, 0.548, 18.293], [9.32, 8.074, 6.698], [2.61, 7.685, 8.784], [4.846, 8.746, 6.455], [6.202, 2.205, 7.714], [6.778, 5.261, 6.916], [4.185, 0.962, 17.443], [9.443, 6.507, 7.07], [0.385, 1.786, 10.337], [4.348, 4.091, 11.532], [1.699, 2.822, 7.906], [9.465, 6.393, 8.702], [7.808, 2.2, 5.664], [8.751, 9.705, 10.12], [4.489, 8.345, 11.167], [3.26, 8.761, 6.232], [8.938, 8.131, 10.366], [5.09, 1.649, 5.399], [9.194, 1.832, 6.44], [3.081, 1.927, 10.133], [1.63, 5.106, 16.769], [9.324, 9.931, 8.593], [6.484, 4.541, 12.956], [3.969, 6.852, 9.098], [2.619, 8.9, 7.709], [6.53, 4.688, 8.416], [7.309, 10.498, 10.36], [5.333, 5.257, 12.094], [3.077, 2.262, 8.542], [6.088, 8.315, 7.361], [6.265, 6.781, 6.871], [10.251, 7.258, 9.904], [1.979, 4.244, 10.751], [3.602, 1.123, 5.884], [2.605, 2.394, 12.636], [8.343, 5.433, 6.571], [1.749, 6.509, 8.072], [4.935, 9.128, 13.575], [4.203, 0.579, 15.754], [5.746, 3.326, 8.792], [9.652, 2.454, 9.46], [5.186, 7.398, 10.046], [5.972, 8.356, 8.994], [3.092, 10.142, 5.381], [4.138, 3.494, 8.642], [9.404, 5.794, 20.568], [0.206, 7.903, 22.595], [0.255, 9.654, 24.55], [6.986, 10.262, 20.827], [1.621, 9.653, 23.075], [3.027, 5.72, 17.41], [9.886, 4.026, 9.505], [6.87, 2.646, 23.094], [7.146, 9.199, 17.742], [5.458, 0.901, 22.605], [4.456, 4.251, 16.574], [5.756, 7.761, 18.511], [9.461, 4.397, 24.186], [1.616, 6.534, 20.988], [8.314, 9.65, 24.615], [10.411, 7.454, 20.59], [9.094, 2.039, 20.429], [7.981, 4.396, 22.807], [2.934, 8.231, 15.732], [6.87, 6.147, 23.093], [3.056, 9.651, 24.61], [8.315, 6.15, 24.615], [1.62, 2.652, 23.072], [6.824, 5.461, 20.369], [3.376, 7.833, 20.683], [9.247, 2.289, 17.208], [8.251, 7.516, 18.071], [6.873, 9.648, 23.089], [1.623, 9.228, 20.803], [9.576, 9.578, 20.598], [5.5, 2.646, 24.566], [5.454, 4.396, 22.607], [1.62, 6.153, 23.075], [2.736, 7.903, 22.791], [2.944, 8.113, 18.737], [7.984, 7.898, 22.802], [9.46, 7.899, 24.185], [5.021, 4.271, 20.484], [4.179, 6.048, 20.697], [5.455, 7.892, 22.606], [8.314, 2.646, 24.619], [9.462, 0.9, 24.184], [5.5, 6.145, 24.566], [1.449, 9.712, 18.803], [0.204, 4.402, 22.594], [8.384, 4.062, 20.432], [0.423, 9.657, 16.991], [3.774, 2.498, 17.304], [0.257, 2.652, 24.551], [4.123, 7.492, 17.243], [2.405, 4.238, 15.615], [4.203, 4.4, 24.187], [5.499, 9.649, 24.556], [9.957, 7.87, 16.868], [5.457, 6.071, 16.551], [2.738, 0.9, 22.789], [4.262, 9.665, 20.741], [4.203, 7.899, 24.187], [0.948, 4.002, 17.82], [0.317, 7.904, 18.699], [5.173, 0.825, 20.473], [2.734, 4.405, 22.791], [0.256, 6.15, 24.552], [6.829, 5.908, 18.239], [0.209, 0.906, 22.593], [4.204, 0.899, 24.186], [3.006, 0.065, 17.979], [0.758, 1.244, 18.855], [7.987, 0.899, 22.799], [6.561, 2.896, 14.079], [3.057, 2.652, 24.602], [3.057, 6.153, 24.607], [10.275, 3.781, 12.267], [6.672, 2.846, 20.972], [2.548, 8.145, 13.009], [5.406, 10.056, 14.995], [10.157, 1.29, 13.261], [2.69, 2.195, 14.703], [0.404, 2.338, 17.622], [8.26, 0.141, 18.591], [1.824, 10.441, 14.441], [9.971, 0.252, 15.262], [6.673, 0.592, 14.845], [6.45, 3.31, 16.374], [0.184, 8.435, 14.75], [0.292, 4.546, 10.978], [1.839, 8.781, 14.524], [8.1, 3.719, 16.524], [8.43, 3.139, 14.896], [4.078, 2.476, 20.465], [0.997, 1.771, 16.134], [8.093, 4.175, 18.487], [8.448, 9.249, 16.195], [10.471, 6.241, 11.156], [8.088, 5.384, 16.398], [5.65, 8.94, 16.26], [8.568, 0.378, 20.257], [5.293, 4.482, 18.49]]}, "structure_after_r2SCAN": {"cell_angstrom": [10.5, 10.5, 30.0], "elements": "O Si Si O O Si Si O O Si O O O O O O Si Si O O O O O Si O O O O O Si O O Si Si Si O O O O O Si O Si O O Si O Si O O O O O O Si Si Si O Si O Si O O O O O Si Si Si O O O O O O O Hf O O Hf Hf O Hf O Hf O O Hf O O O Hf O O Hf O Hf O O Hf O O O O Hf O O O Hf Hf O O O Hf O Hf O Hf O O O Hf O Hf O Hf O O O Hf O O Hf O O Hf O Hf O O O Hf O O O O O V O Y V O O Y O O O V V V O O O O O O O O V O", "tags": "01110110100100100000110011110000010110001101001101000110001101001101100012212112121121211212222111121122221221122221211121122112121112212211212211111111111111111111111111", "positions_angstrom": [[3.617, 1.126, 7.515], [10.073, 1.215, 11.676], [7.057, 1.487, 10.966], [8.651, 2.047, 10.835], [2.63, 7.328, 5.688], [4.185, 7.951, 12.704], [3.045, 3.127, 11.294], [6.095, 4.151, 5.925], [6.636, 1.576, 12.48], [1.507, 3.139, 6.311], [9.418, 0.23, 6.142], [9.73, 10.208, 11.251], [2.141, 4.634, 6.072], [0.182, 6.115, 6.134], [6.23, 2.589, 10.141], [10.441, 2.784, 5.979], [6.279, 2.517, 6.116], [1.749, 6.162, 6.464], [7.219, 9.412, 6.994], [8.988, 1.961, 8.065], [0.59, 6.176, 16.324], [4.738, 3.205, 14.604], [2.459, 2.173, 5.414], [8.832, 9.543, 7.095], [4.621, 6.404, 12.967], [1.243, 8.026, 9.771], [5.91, 6.128, 10.765], [5.587, 0.512, 18.177], [9.32, 8.074, 6.698], [2.61, 7.685, 8.784], [4.846, 8.746, 6.455], [6.202, 2.205, 7.714], [6.778, 5.261, 6.916], [4.247, 0.927, 17.339], [9.443, 6.507, 7.07], [0.38, 1.76, 10.317], [4.355, 4.097, 11.492], [1.699, 2.822, 7.906], [9.465, 6.393, 8.702], [7.808, 2.2, 5.664], [8.732, 9.684, 10.107], [4.512, 8.329, 11.154], [3.26, 8.761, 6.232], [8.901, 8.11, 10.339], [5.09, 1.649, 5.399], [9.194, 1.832, 6.44], [3.078, 1.93, 10.127], [1.685, 5.078, 16.684], [9.324, 9.931, 8.593], [6.542, 4.502, 12.881], [3.969, 6.852, 9.098], [2.619, 8.9, 7.709], [6.53, 4.688, 8.416], [7.301, 10.483, 10.335], [5.37, 5.234, 12.068], [3.077, 2.262, 8.542], [6.088, 8.315, 7.361], [6.265, 6.781, 6.871], [10.243, 7.263, 9.905], [1.964, 4.248, 10.725], [3.602, 1.123, 5.884], [2.589, 2.411, 12.613], [8.343, 5.433, 6.571], [1.749, 6.509, 8.072], [5.046, 9.074, 13.537], [4.304, 0.529, 15.656], [5.746, 3.326, 8.792], [9.643, 2.448, 9.471], [5.197, 7.382, 10.039], [5.972, 8.356, 8.994], [3.092, 10.142, 5.381], [4.138, 3.494, 8.642], [9.381, 5.716, 20.42], [0.149, 7.794, 22.459], [0.198, 9.545, 24.414], [6.955, 10.161, 20.673], [1.564, 9.543, 22.939], [3.085, 5.696, 17.312], [9.859, 4.019, 9.539], [6.812, 2.536, 22.957], [7.203, 9.165, 17.733], [5.401, 0.791, 22.469], [4.514, 4.242, 16.481], [5.788, 7.722, 18.47], [9.404, 4.288, 24.049], [1.582, 6.458, 20.845], [8.256, 9.541, 24.479], [10.382, 7.377, 20.458], [9.103, 1.99, 20.388], [7.924, 4.286, 22.671], [2.995, 8.205, 15.665], [6.812, 6.038, 22.957], [2.999, 9.541, 24.473], [8.258, 6.041, 24.479], [1.563, 2.542, 22.936], [6.807, 5.379, 20.309], [3.365, 7.735, 20.59], [9.299, 2.255, 17.136], [8.288, 7.47, 18.014], [6.816, 9.538, 22.953], [1.6, 9.158, 20.691], [9.521, 9.482, 20.57], [5.442, 2.537, 24.43], [5.397, 4.286, 22.471], [1.562, 6.043, 22.939], [2.678, 7.794, 22.655], [2.964, 8.059, 18.633], [7.927, 7.788, 22.666], [9.402, 7.79, 24.049], [4.985, 4.166, 20.356], [4.147, 5.946, 20.53], [5.398, 7.782, 22.47], [8.257, 2.536, 24.482], [9.404, 0.79, 24.048], [5.443, 6.035, 24.43], [1.512, 9.661, 18.703], [0.147, 4.292, 22.458], [8.382, 3.972, 20.362], [0.53, 9.601, 16.862], [3.824, 2.454, 17.149], [0.2, 2.543, 24.415], [4.182, 7.468, 17.173], [2.45, 4.219, 15.52], [4.145, 4.291, 24.051], [5.442, 9.539, 24.42], [9.995, 7.835, 16.778], [5.526, 6.05, 16.484], [2.681, 0.791, 22.653], [4.23, 9.592, 20.596], [4.146, 7.79, 24.051], [1.015, 3.973, 17.739], [0.325, 7.903, 18.592], [5.144, 0.75, 20.354], [2.677, 4.295, 22.655], [0.198, 6.041, 24.416], [6.867, 5.878, 18.207], [0.152, 0.796, 22.457], [4.147, 0.79, 24.05], [3.072, 0.03, 17.871], [0.797, 1.189, 18.769], [7.929, 0.789, 22.662], [6.628, 2.882, 14.053], [3.0, 2.542, 24.466], [3.0, 6.044, 24.47], [10.281, 3.819, 12.294], [6.624, 2.734, 20.83], [2.604, 8.144, 12.981], [5.528, 10.019, 14.939], [10.179, 1.268, 13.226], [2.755, 2.166, 14.68], [0.451, 2.312, 17.565], [8.348, 0.11, 18.539], [1.878, 10.426, 14.386], [10.002, 0.254, 15.248], [6.8, 0.554, 14.811], [6.502, 3.309, 16.277], [0.211, 8.409, 14.663], [0.283, 4.563, 10.996], [1.868, 8.769, 14.488], [8.161, 3.716, 16.47], [8.506, 3.109, 14.84], [4.024, 2.386, 20.284], [1.046, 1.741, 16.078], [8.104, 4.106, 18.404], [8.5, 9.237, 16.173], [10.465, 6.261, 11.164], [8.167, 5.372, 16.33], [5.742, 8.909, 16.21], [8.566, 0.316, 20.222], [5.334, 4.422, 18.383]]}, "run_times": ["melt and quench of 2 cells with the learned potential PET-MAD, 64 runs (170 atoms): 2,615 to 6,395 s each on 4 vCPUs (AMD EPYC, Intel Xeon).", "r²SCAN relaxation, 128 runs (170 atoms): 99 to 728 s each on 16 vCPUs (AMD EPYC, Intel Xeon).", "HSE06 single point, 4 runs (170 atoms): 606 to 1,028 s each on 16 vCPUs (AMD EPYC, Intel Xeon)."]}